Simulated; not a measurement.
{"formula": "Mg6GaGe2", "space_group": "Immm", "property": "surface energy and work function", "of": {"face": "(0 0 1)", "termination": "half a plane of Mg2Ga, with Mg2Ge at 2.27 Å beneath it as cut"}, "method": {"name": "r²SCAN on a slab", "program": "dft", "known_error": "In our r²SCAN tests, work functions were 0.2 eV too low on average and up to 0.7 (37 faces of 16 crystals), and five elements' mean surface energies within 21% of measurement; compounds' are untested."}, "notes": ["The surface stress is rough: in our test on one face of a metal, it went from 0.8 to 1.9 N/m with the mesh and the thickness.", "The cut leaves half of one plane on each side, and a face that ends in a whole plane can have very different values.", "The cut breaks 17.4 Mg–Mg (3.17 to 3.18 Å), 6.9 Mg–Ga (2.77 Å) and 6.9 Mg–Ge (2.78 Å) bonds per nm², for the two new faces together.", "The slab is bare and stoichiometric. A learned potential (PET-OMat) chose its cut and starting positions, from which r²SCAN relaxed it. A reconstruction may have been missed, and no other thickness was tried."], "values": {"surface_energy_J_per_m2": 0.87, "work_function_eV": 3.8, "tensile_surface_stress_averaged_over_directions_N_per_m": 0.3, "outer_atoms_move_out_from_slab_middle_A": {"Mg": -0.12, "Ga": 0.01}}, "structure": {"cell": {"a": 4.481, "b": 6.429, "c": 13.632}, "sites": [["Mg", "4g", 0, 0.2531, 0], ["Mg", "8l", 0, 0.2515, 0.3341], ["Ga", "2b", 0, 0.5, 0.5], ["Ge", "4j", 0.5, 0, 0.3327]], "relaxed_in": "r²SCAN", "starting_structure": "a calculated one, made by putting other elements into a structure from the Materials Project or the Crystallography Open Database and relaxing it with the learned potential PET-OMat", "slab": {"atoms": 36, "thickness_A": 13.6, "surface_cell": {"a": 4.48, "b": 12.86, "gamma": 90.0}}}, "ground_state": {"method": "r²SCAN", "program": "dft", "energy_above_hull_meV_per_atom": 31, "magnetic_order": "none"}, "notes_on_the_results": {"notes": ["Another cut of this face gives 0.81 J/m²."]}, "run_times": {"this_property": ["The learned potential PET-OMat, first guess at the structure, which DFT may not use (9 atoms): 11 s on 4 vCPUs (Intel Xeon).", "The learned potential PET-OMat, screening and relaxations of candidate slabs, 4 runs (at most 112 atoms): from 56 s (1 face) to 7.2 min (14 faces) on 16 vCPUs (AMD EPYC), summing to 10 min.", "r²SCAN relaxation in a fixed cell, 2 runs (cell with vacuum, 4 steps): 37 s (18 atoms, 54 k-points) and 2.9 min (27 atoms, 27 k-points) on 4 vCPUs (Intel Xeon).", "r²SCAN relaxation in a fixed cell, 2 runs (cell with vacuum): 58 s (27 atoms, 45 k-points, 6 steps) and 67 s (36 atoms, 27 k-points, 5 steps) on 16 vCPUs (Intel Xeon).", "r²SCAN single point, 4 runs: from 88 s (18 atoms, 117 k-points, cell with vacuum) to 2.7 min (27 atoms, 65 k-points, cell with vacuum) on 4 vCPUs (Intel Xeon 6975P-C), summing to 7.8 min.", "r²SCAN single point, 4 runs: from 44 s (9 atoms, 1,092 k-points) to 2.1 min (18 atoms, 650 k-points) on 16 vCPUs (Intel Xeon), summing to 5.3 min.", "Together these used 5.5 vCPU-hours.", "These runs were for 4 cuts of its faces together."]}}